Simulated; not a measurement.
{"property": "binding energies and charge levels of a defect pair", "host": "monoclinic HfO₂", "formula": "HfO2", "space_group": "P2_1/c", "defect": "N on a site of O next to Y on a site of Hf", "symbol": "N_O–Y_Hf", "method": "The defects' values and the gaps are calculated by DFT, and not measured. The main ones are the hybrid HSE06's, with PBE0's and r²SCAN's beside them where those were obtained. The program is the DFT code, a plane-wave PAW code, at 420 eV, with one mean-value k-point in each supercell. In every functional the cell is held at r²SCAN's lattice, and the host's sites and the distances between them are r²SCAN's. At each charge r²SCAN relaxed many starts in the small cell (sites, bonds made or broken, spins and random moves), and the best of those in the main cell. HSE06 then relaxed the best few at the charges that might be stable, with further starts where a carrier might settle on one atom. PBE0, whose gap is wider, relaxed HSE06's lowest states again. Charged cells have Kumagai and Oba's correction (Phys. Rev. B 89, 195205), by our own code, with the static permittivity. Band edges are the perfect crystal's in the same functional, a hybrid's from a coarse mesh plus r²SCAN's change to a fine one, and they aren't shifted to the measured gap. As a check of the size, r²SCAN's lowest structures were relaxed again in the large cell. There is no spin–orbit coupling, dispersion term or vibrational energy. Each run's spin is collinear and fixed. Open shells with no net spin were tried only on dangling bonds in a covalent crystal, or where some moments had turned over by themselves. Holes on separate anions were mostly tried only with parallel spins, so their net spin is undecided.", "known_error": "Against 60 measured levels of pairs, most of them in Si and none a deep one in an oxide, this method's HSE06 missed by 0.09 eV on average and by at most 0.42, so close levels or spins may be in the wrong order, and 14 of the 60 came out metastable or at or beyond a band's edge. Against 18 measured binding energies HSE06 missed by 0.21 eV on average and by at most 0.74, nearly always binding too strongly. Other functionals' values weren't checked against measurements. Levels in wide-gap oxides and nitrides are probably less sure, since they move with the share of exact exchange. The large cell moved about 95% of r²SCAN's levels and bindings by 0.09 eV or less, though it tends to move a layered host's further. Searching 61 defects again, with three times the random moves, found a lower state in HSE06 for 5 of them, by 0.2 to 0.5 eV, and at 7 of 183 stable charges.", "definitions": "The two parts are nearest neighbours of their kinds of site, and an interstitial lies beside its partner or on an atom beside it. A binding energy is the separate parts' energy less the pair's, so it's positive where they attract. At a fixed charge the parts share it in the cheapest way that their counted states allow, which may leave a hole (h⁺) or an electron (e⁻) to the crystal. At a given Fermi level each has its own stable charge, and electrons come and go at that level. A neutral defect is the lowest of its neutral state and its charged ones with their carriers given to the crystal, at the band's edge or self-trapped. Each charge has the lowest sites, shape and spin that were found for it, so a level may join states on unlike sites. Levels are thermodynamic. Stable charges, structures and unlabelled values are HSE06's. A level at or just beyond an edge is of a localised state, and may lie inside the real gap, above all where HSE06's is too narrow. Another functional's values are for the same charges, from its own valence band, and may lie outside its own gap. They're left out where no such state was obtained in it, or its lowest isn't counted. A state isn't counted if a carrier has over 30% of its weight spread on the far half of the atoms, so shallow, hydrogen-like levels are missing, and such a donor or acceptor shows as charged across the gap. Nor is one in which the host breaks down at an extreme charge, by joining its anions with more holes than the parts bring or by further atoms leaving their sites, though most that have a milder charge's shape do count, as do most pairs with v_O at +2. Such states weren't searched in full. A state's energy is its cell's less the perfect cell's, with its electrons exchanged at the valence band's top and no reservoir for its atoms. Its nearest atoms are in Å from its middle. An atom's moment is the spin in its share of the cell, which can be a neighbour's dangling bond's. A small v is a vacancy.", "notes_with_values_in_HSE06_unless_they_name_another_method": ["Some of these results are doubtful; see the notes after them."], "band_gap_eV": {"HSE06": 5.69, "PBE0": 6.45, "r2SCAN": 4.59}, "binding_energies": {"at_fixed_charge": [{"reaction": "N_O(+5) + Y_Hf(0) → N_O–Y_Hf(+5)", "doubt": "Undecided, since in HSE06 it would move by -0.6 eV with the rearranged states that aren't counted.", "binding_eV": {"HSE06": 1.35, "PBE0": 1.34}}, {"reaction": "N_O(+5) + Y_Hf(-1) → N_O–Y_Hf(+4)", "binding_eV": {"HSE06": 1.4, "PBE0": 1.4, "r2SCAN": 1.33, "r2SCAN_in_the_large_cell": 1.31}}, {"reaction": "N_O(+4) + Y_Hf(-1) → N_O–Y_Hf(+3)", "binding_eV": {"HSE06": 1.22, "PBE0": 1.23, "r2SCAN": 1.18, "r2SCAN_in_the_large_cell": 1.2}}, {"reaction": "N_O(+3) + Y_Hf(-1) → N_O–Y_Hf(+2)", "binding_eV": {"HSE06": 1.01, "PBE0": 1.02, "r2SCAN": 0.98, "r2SCAN_in_the_large_cell": 1.02}}, {"reaction": "N_O(+2) + Y_Hf(-1) → N_O–Y_Hf(+1)", "binding_eV": {"HSE06": 0.56, "PBE0": 0.56, "r2SCAN": 0.54, "r2SCAN_in_the_large_cell": 0.55}}, {"reaction": "N_O(-1) + Y_Hf(-1) → N_O–Y_Hf(-2)", "binding_eV": {"HSE06": -0.42, "PBE0": -0.42, "r2SCAN": -0.4, "r2SCAN_in_the_large_cell": -0.41}}], "by_fermi_level_in_HSE06": [{"fermi_level": "the host's own trapped hole's", "reaction": "N_O(+6) + Y_Hf(+1) + 2 e⁻ → N_O–Y_Hf(+5)", "doubt": "Undecided, since in HSE06 it would move by -0.9 eV with the rearranged states that aren't counted.", "binding_eV": {"HSE06": 1.09}}, {"fermi_level": "mid-gap", "reaction": "N_O(-1) + Y_Hf(-1) → N_O–Y_Hf(-2)", "binding_eV": {"HSE06": -0.42}}, {"fermi_level": "the conduction band's bottom", "reaction": "N_O(-1) + Y_Hf(-1) → N_O–Y_Hf(-2)", "binding_eV": {"HSE06": -0.42}}], "between_neutral_defects_in_HSE06": {"binding_eV": {"HSE06": 1.59}, "with_their_carriers_in_the_crystal": []}, "further_apart_in_r2SCAN": {"charge": -2, "about": "Some pairings beyond nearest neighbours, on the nearest pair's kinds of site, each relaxed once at its spin, with no search. A negative energy means that it's bound more strongly.", "pairings": [{"sites_apart_Å": 3.84, "energy_above_the_nearest_pair_eV": {"r2SCAN": -0.22}}, {"sites_apart_Å": 4.02, "energy_above_the_nearest_pair_eV": {"r2SCAN": -0.21}}, {"sites_apart_Å": 4.24, "energy_above_the_nearest_pair_eV": {"r2SCAN": -0.21}}, {"sites_apart_Å": 4.36, "energy_above_the_nearest_pair_eV": {"r2SCAN": -0.23}}, {"sites_apart_Å": 4.45, "energy_above_the_nearest_pair_eV": {"r2SCAN": -0.2}}, {"sites_apart_Å": 4.49, "energy_above_the_nearest_pair_eV": {"r2SCAN": -0.11}}, {"sites_apart_Å": 4.6, "energy_above_the_nearest_pair_eV": {"r2SCAN": -0.21}}, {"sites_apart_Å": 4.92, "energy_above_the_nearest_pair_eV": {"r2SCAN": -0.26}}]}}, "stable_charges_in_HSE06": [5, 4, 3, 2, 1, -2], "charge_transition_levels": [{"transition": "(+5/+4)", "above_valence_band_eV": {"HSE06": 0.42, "PBE0": 0.8, "r2SCAN": -0.5, "r2SCAN_in_the_large_cell": -0.44}, "below_conduction_band_in_HSE06_eV": 5.27}, {"transition": "(+4/+3)", "above_valence_band_eV": {"HSE06": 0.71, "PBE0": 1.08, "r2SCAN": -0.01, "r2SCAN_in_the_large_cell": -0.03}, "below_conduction_band_in_HSE06_eV": 4.98}, {"transition": "(+3/+2)", "above_valence_band_eV": {"HSE06": 1.52, "PBE0": 1.9, "r2SCAN": 0.71, "r2SCAN_in_the_large_cell": 0.69}, "below_conduction_band_in_HSE06_eV": 4.16}, {"transition": "(+2/+1)", "above_valence_band_eV": {"HSE06": 1.66, "PBE0": 2.04, "r2SCAN": 0.8, "r2SCAN_in_the_large_cell": 0.81}, "below_conduction_band_in_HSE06_eV": 4.03}, {"transition": "(+1/-2)", "above_valence_band_eV": {"HSE06": 2.04, "PBE0": 2.43, "r2SCAN": 1.24, "r2SCAN_in_the_large_cell": 1.26}, "below_conduction_band_in_HSE06_eV": 3.65}], "levels_of_metastable_charges_between": [{"transition": "(+1/0)", "above_valence_band_eV": {"HSE06": 2.06, "PBE0": 2.46, "r2SCAN": 1.31, "r2SCAN_in_the_large_cell": 1.34}, "below_conduction_band_in_HSE06_eV": 3.62}, {"transition": "(0/-1)", "above_valence_band_eV": {"HSE06": 2.06, "PBE0": 2.43, "r2SCAN": 1.11, "r2SCAN_in_the_large_cell": 1.11}, "below_conduction_band_in_HSE06_eV": 3.63}, {"transition": "(-1/-2)", "above_valence_band_eV": {"HSE06": 2.0, "PBE0": 2.39, "r2SCAN": 1.31, "r2SCAN_in_the_large_cell": 1.32}, "below_conduction_band_in_HSE06_eV": 3.69}], "parts_alone": {"N_O": {"stable_charges_in_HSE06": [6, 5, 4, 2, -1], "charge_transition_levels": [{"transition": "(+6/+5)", "above_valence_band_eV": {"HSE06": 0.22, "PBE0": 0.6, "r2SCAN": -0.72, "r2SCAN_in_the_large_cell": -0.7}, "below_conduction_band_in_HSE06_eV": 5.47}, {"transition": "(+5/+4)", "above_valence_band_eV": {"HSE06": 0.53, "PBE0": 0.91, "r2SCAN": -0.15, "r2SCAN_in_the_large_cell": -0.15}, "below_conduction_band_in_HSE06_eV": 5.15}, {"transition": "(+4/+2)", "above_valence_band_eV": {"HSE06": 1.26, "PBE0": 1.64, "r2SCAN": 0.43, "r2SCAN_in_the_large_cell": 0.42}, "below_conduction_band_in_HSE06_eV": 4.43}, {"transition": "(+2/-1)", "above_valence_band_eV": {"HSE06": 1.71, "PBE0": 2.1, "r2SCAN": 0.93, "r2SCAN_in_the_large_cell": 0.94}, "below_conduction_band_in_HSE06_eV": 3.97}], "levels_of_metastable_charges_between": [{"transition": "(+4/+3)", "above_valence_band_eV": {"HSE06": 1.31, "PBE0": 1.7, "r2SCAN": 0.51, "r2SCAN_in_the_large_cell": 0.51}, "below_conduction_band_in_HSE06_eV": 4.37}, {"transition": "(+3/+2)", "above_valence_band_eV": {"HSE06": 1.21, "PBE0": 1.58, "r2SCAN": 0.35, "r2SCAN_in_the_large_cell": 0.33}, "below_conduction_band_in_HSE06_eV": 4.48}, {"transition": "(+2/+1)", "above_valence_band_eV": {"HSE06": 1.81, "PBE0": 2.2, "r2SCAN": 1.09, "r2SCAN_in_the_large_cell": 1.09}, "below_conduction_band_in_HSE06_eV": 3.87}, {"transition": "(+1/0)", "above_valence_band_eV": {"HSE06": 1.75, "PBE0": 2.12, "r2SCAN": 0.8, "r2SCAN_in_the_large_cell": 0.82}, "below_conduction_band_in_HSE06_eV": 3.94}, {"transition": "(0/-1)", "above_valence_band_eV": {"HSE06": 1.58, "PBE0": 1.98, "r2SCAN": 0.89, "r2SCAN_in_the_large_cell": 0.9}, "below_conduction_band_in_HSE06_eV": 4.11}]}, "Y_Hf": {"stable_charges_in_HSE06": [1, 0, -1], "charge_transition_levels": [{"transition": "(+1/0)", "above_valence_band_eV": {"HSE06": 0.25, "PBE0": 0.63}, "below_conduction_band_in_HSE06_eV": 5.44}, {"transition": "(0/-1)", "above_valence_band_eV": {"HSE06": 0.47, "PBE0": 0.85}, "below_conduction_band_in_HSE06_eV": 5.22}]}}, "states": [{"method": "HSE06", "charge": 5, "stable_for_fermi_levels_eV": [0.0, 0.42], "net_spin_μB": 1, "structure": "One O lies between the sites, with 1 N at 1.30 Å, 2 Hf at 2.17 to 2.89 Å, 5 O at 2.21 to 2.79 Å and 1 Y at 2.95 Å. One N lies between the sites, with 3 O at 1.30 to 1.32 Å, 2 Hf at 2.60 to 2.80 Å and 1 Y at 2.90 Å. One Y lies on a 7-fold site of Hf, with 7 O at 2.10 to 2.95 Å and 1 N at 2.90 Å. A 3-fold site of O is empty, 1.21 Å from the O, 2.19 Å from the N and 2.29 Å from the Y. A 3-fold site of O is empty, 1.83 Å from the O, 2.45 Å from the N and 4.74 Å from the Y. The two empty sites are 2.83 Å apart. Its largest moments, in μB, are 0.49 on N, 0.17 on O, 0.15 on O and 0.12 on O.", "energy_eV": {"HSE06": 12052.24}, "of_which_Kumagai_Oba_correction_eV": 1.965, "nearest_atoms": ["O 0.25 -0.24 0.34", "N 0.18 -0.83 -0.81", "Y -0.88 1.80 -1.47", "O 0.45 -0.08 -1.85", "O 0.72 -2.03 -0.90", "O -1.55 3.15 -2.93", "O 2.44 -2.05 2.23", "O 1.05 2.59 -1.02", "Hf -1.65 -0.62 1.30", "O -1.96 3.21 -0.20", "Hf 1.25 -0.88 3.47", "Hf 1.80 -3.39 0.73", "O -2.36 0.47 -0.33", "Hf 1.89 2.10 0.78", "O -1.85 0.48 -3.08", "O -0.46 0.09 2.80", "O -1.94 -2.09 -0.18", "Hf 2.49 -1.01 -1.99", "O 0.45 3.35 1.49", "O -0.04 -4.08 0.48", "O 0.04 -2.41 4.00", "O 2.82 0.45 -0.47", "O 2.29 0.59 2.16", "O -1.41 -2.14 -2.80"]}, {"method": "HSE06", "charge": 4, "stable_for_fermi_levels_eV": [0.42, 0.71], "net_spin_μB": 0, "structure": "One N lies between the sites, with 2 O at 1.23 to 1.26 Å, 2 Hf at 2.48 to 2.72 Å and 1 Y at 3.09 Å. One Y lies on a 7-fold site of Hf, with 6 O at 2.09 to 2.33 Å and 1 N at 3.09 Å. A 3-fold site of O is empty, 2.26 Å from the N and 2.32 Å from the Y. Those two atoms are 3.09 Å apart. Of the host's other atoms, these have drawn apart: Hf–O from 2.14 to 2.93 Å.", "energy_eV": {"HSE06": 12052.661}, "of_which_Kumagai_Oba_correction_eV": 1.254, "nearest_atoms": ["N 0.37 -1.58 -0.14", "Y -0.59 1.25 -0.91", "O 0.74 -0.66 -0.86", "O 0.96 -2.65 -0.44", "O -1.30 2.58 -2.37", "O 1.35 1.98 -0.45", "O -1.67 2.60 0.38", "O -1.90 -0.16 0.28", "O -1.50 -0.12 -2.50", "Hf -1.10 -1.37 1.85", "Hf 2.22 1.54 1.36", "O 0.73 -2.34 2.09", "O -0.10 -0.34 3.36", "O -1.70 -2.78 0.36", "O 0.73 2.74 2.05", "Hf 2.77 -1.57 -1.41", "O -1.12 -2.74 -2.23", "O 2.61 -0.03 2.68"], "next_state_found": {"method": "HSE06", "higher_by_eV": {"HSE06": 0.07}, "net_spin_μB": 0, "structure": "One O lies between the sites, with 1 N at 1.40 Å, 2 Hf at 2.14 to 2.71 Å, 5 O at 2.24 to 2.77 Å and 1 Y at 2.68 Å. One N lies between the sites, with 3 O at 1.39 to 1.41 Å, 1 Y at 2.66 Å and 2 Hf at 2.67 to 2.68 Å. One Y lies on a 7-fold site of Hf, with 7 O at 2.13 to 2.68 Å and 1 N at 2.66 Å. A 3-fold site of O is empty, 1.03 Å from the O, 2.19 Å from the N and 2.25 Å from the Y. A 3-fold site of O is empty, 2.06 Å from the O, 2.64 Å from the N and 4.69 Å from the Y. The two empty sites are 2.83 Å apart."}}, {"method": "HSE06", "charge": 3, "stable_for_fermi_levels_eV": [0.71, 1.52], "net_spin_μB": 1, "structure": "One N lies between the sites, with 2 O at 1.33 to 1.36 Å, 2 Hf at 2.47 to 2.58 Å and 1 Y at 2.95 Å. One Y lies on a 7-fold site of Hf, with 6 O at 2.10 to 2.30 Å and 1 N at 2.95 Å. A 3-fold site of O is empty, 2.18 Å from the N and 2.32 Å from the Y. Those two atoms are 2.95 Å apart. Its largest moments, in μB, are 0.65 on N, 0.16 on O and 0.12 on O.", "energy_eV": {"HSE06": 12053.371}, "of_which_Kumagai_Oba_correction_eV": 0.65, "nearest_atoms": ["N 0.39 -1.49 -0.15", "Y -0.60 1.18 -0.92", "O 0.64 -0.73 -1.21", "O 0.94 -2.71 -0.41", "O -1.30 2.56 -2.35", "O 1.32 1.98 -0.42", "O -1.67 2.57 0.40", "O -1.95 -0.18 0.28", "Hf -1.08 -1.38 1.83", "O -1.61 -0.12 -2.51", "Hf 2.19 1.51 1.38", "O -0.10 -0.34 3.36", "O 0.68 -2.41 2.16", "O -1.72 -2.78 0.38", "Hf 2.67 -1.60 -1.36", "O 0.72 2.73 2.08", "O -1.17 -2.76 -2.22", "O 2.60 -0.05 2.71"], "next_state_found": {"method": "HSE06", "higher_by_eV": {"HSE06": 0.08}, "net_spin_μB": 1, "structure": "One O lies between the sites, with 1 N at 1.31 Å, 1 Hf at 2.22 Å, 4 O at 2.24 to 2.85 Å and 1 Y at 2.35 Å. One N lies between the sites, with 2 O at 1.31 to 1.35 Å, 2 Hf at 2.31 to 2.63 Å and 1 Y at 2.75 Å. One Y lies on a 7-fold site of Hf, with 6 O at 2.12 to 2.35 Å and 1 N at 2.75 Å. A 3-fold site of O is empty, 1.98 Å from the O, 1.09 Å from the N and 2.26 Å from the Y. A 3-fold site of O is empty, 1.07 Å from the O, 2.34 Å from the N and 2.20 Å from the Y. The two empty sites are 2.79 Å apart. Its largest moments, in μB, are 0.52 on N, 0.21 on O and 0.16 on O."}}, {"method": "HSE06", "charge": 2, "stable_for_fermi_levels_eV": [1.52, 1.66], "net_spin_μB": 0, "structure": "One Y lies on a 7-fold site of Hf, with 6 O at 2.14 to 2.28 Å and 1 N at 2.69 Å. One N lies 0.95 Å from a 3-fold site of O, with 2 O at 1.41 to 1.47 Å, 2 Hf at 2.20 to 2.41 Å and 1 Y at 2.69 Å. One O lies between the sites, with 1 N at 1.41 Å, 1 Hf at 2.16 Å, 1 Y at 2.28 Å and 3 O at 2.35 to 2.64 Å. A 3-fold site of O is empty, 2.18 Å from the Y, 2.45 Å from the N and 1.08 Å from the O.", "energy_eV": {"HSE06": 12054.894}, "of_which_Kumagai_Oba_correction_eV": 0.219, "nearest_atoms": ["Y -0.94 -1.28 -0.36", "N 0.33 0.32 1.40", "O 0.32 0.59 0.01", "O 0.54 1.58 2.12", "O 0.96 -2.16 0.03", "O -1.62 -2.68 -1.84", "Hf 2.14 1.50 -0.70", "Hf -1.55 1.04 2.29", "O -2.03 -2.75 0.90", "O -1.88 -0.03 -2.00", "O -2.48 -0.02 0.75", "Hf -0.52 1.11 -3.08", "O 1.23 1.99 -2.54", "Hf 1.74 -1.59 1.85", "O 2.80 -0.01 0.66", "O 0.97 3.12 -0.14", "O 0.68 -0.48 -3.57", "O 2.29 -0.14 3.29", "O -0.56 0.28 4.03", "O -1.49 2.58 -1.76", "O 3.08 -0.07 -1.94"], "next_state_found": {"method": "HSE06", "higher_by_eV": {"HSE06": 0.11}, "net_spin_μB": 2, "structure": "One Y lies on a 7-fold site of Hf, with 6 O at 2.10 to 2.33 Å and 1 N at 2.48 Å. One N lies 0.90 Å from a 3-fold site of O, with 1 O at 1.24 Å, 2 Hf at 2.37 to 2.47 Å and 1 Y at 2.48 Å. Those two atoms are 2.48 Å apart. Of the host's other atoms, these have drawn apart: Hf–O from 2.14 to 3.15 Å. Its largest moments, in μB, are 1.20 on N and 0.51 on O."}}, {"method": "HSE06", "charge": 1, "stable_for_fermi_levels_eV": [1.66, 2.04], "net_spin_μB": 1, "structure": "One Y lies on a 7-fold site of Hf, with 6 O at 2.14 to 2.29 Å and 1 N at 2.43 Å. One N lies 0.67 Å from a 3-fold site of O, with 1 O at 1.36 Å, 2 Hf at 2.22 to 2.25 Å and 1 Y at 2.43 Å. One O lies between the sites, with 1 N at 1.36 Å, 1 Hf at 2.19 Å, 1 Y at 2.27 Å and 3 O at 2.60 to 2.81 Å. A 3-fold site of O is empty, 2.22 Å from the Y, 2.35 Å from the N and 1.07 Å from the O. Its largest moments, in μB, are 0.68 on N and 0.17 on O.", "energy_eV": {"HSE06": 12056.551}, "of_which_Kumagai_Oba_correction_eV": 0.025, "nearest_atoms": ["Y -0.93 -1.22 -0.35", "N 0.27 0.10 1.30", "O 0.34 0.63 0.05", "O -1.61 -2.61 -1.82", "O 1.00 -2.11 0.02", "Hf 2.16 1.61 -0.65", "O -2.01 -2.64 0.94", "Hf -1.36 1.21 2.32", "Hf 1.76 -1.50 1.86", "O -1.86 0.07 -1.97", "O -2.42 0.12 0.77", "Hf -0.49 1.22 -3.04", "O 1.26 2.12 -2.49", "O 0.39 2.29 2.62", "O 0.94 3.16 -0.04", "O 2.83 0.10 0.68", "O 0.71 -0.37 -3.53", "O 2.30 0.00 3.28", "O -0.48 0.37 4.06", "O -1.46 2.68 -1.72", "O 3.11 0.04 -1.91"], "next_state_found": {"method": "HSE06", "higher_by_eV": {"HSE06": 0.03}, "net_spin_μB": 1, "structure": "One N lies 0.71 Å from a 3-fold site of O, with 1 O at 1.37 Å, 2 Hf at 2.14 to 2.30 Å and 1 Y at 2.69 Å. One Y lies on a 7-fold site of Hf, with 6 O at 2.15 to 2.32 Å and 1 N at 2.69 Å. Those two atoms are 2.69 Å apart. Its largest moments, in μB, are 0.72 on N and 0.18 on O."}}, {"method": "HSE06", "charge": 0, "stable_for_fermi_levels_eV": null, "net_spin_μB": 0, "structure": "One N lies 0.52 Å from a 4-fold site of O, with 1 O at 1.52 Å, 3 Hf at 2.10 to 2.29 Å and 1 Y at 2.44 Å. One Y lies on a 7-fold site of Hf, with 6 O at 2.16 to 2.35 Å and 1 N at 2.44 Å. Those two atoms are 2.44 Å apart.", "energy_eV": {"HSE06": 12058.616}, "of_which_Kumagai_Oba_correction_eV": 0}, {"method": "HSE06", "charge": -1, "stable_for_fermi_levels_eV": null, "net_spin_μB": 1, "structure": "One N lies on a 4-fold site of O, with 3 Hf at 2.15 to 2.21 Å, 1 Y at 2.44 Å and 4 O at 2.60 to 2.73 Å. One Y lies on a 7-fold site of Hf, with 6 O at 2.14 to 2.32 Å and 1 N at 2.44 Å. Those two atoms are 2.44 Å apart. Its largest moments, in μB, are 0.81 on N.", "energy_eV": {"HSE06": 12060.676}, "of_which_Kumagai_Oba_correction_eV": 0.164}, {"method": "HSE06", "charge": -2, "stable_for_fermi_levels_eV": [2.04, 5.69], "net_spin_μB": 0, "structure": "One N lies on a 4-fold site of O, with 3 Hf at 2.05 to 2.13 Å, 1 Y at 2.30 Å and 2 O at 2.54 to 2.58 Å. One Y lies on a 7-fold site of Hf, with 6 O at 2.17 to 2.36 Å and 1 N at 2.30 Å. Those two atoms are 2.30 Å apart.", "energy_eV": {"HSE06": 12062.674}, "of_which_Kumagai_Oba_correction_eV": 0.504, "nearest_atoms": ["N -0.58 0.79 0.60", "Y 0.58 -0.79 -0.60", "Hf 0.13 2.15 1.97", "Hf -2.02 -0.38 1.54", "Hf -1.61 1.73 -1.01", "O 2.46 0.25 -0.30", "O 1.79 -2.46 -1.36", "O -0.11 0.70 -2.14", "O 1.40 -1.54 1.38", "O -1.05 -2.05 0.44", "O -0.59 -1.94 -2.31", "O -2.87 0.25 -0.34", "O -0.99 3.32 0.34", "O -0.93 0.63 3.26"], "next_state_found": {"method": "HSE06", "higher_by_eV": {"HSE06": 0.04}, "net_spin_μB": 0, "structure": "One N lies on a 4-fold site of O, with 3 Hf at 2.07 to 2.11 Å, 1 Y at 2.32 Å and 2 O at 2.66 to 2.67 Å. One Y lies on a 7-fold site of Hf, with 6 O at 2.17 to 2.34 Å and 1 N at 2.32 Å. Those two atoms are 2.32 Å apart."}}], "search": {"charges_tried": [-4, -3, -2, -1, 0, 1, 2, 3, 4, 5, 6, 7, 8], "r2SCAN_relaxations_in_the_small_cell": 816, "r2SCAN_relaxations_in_the_main_cell": 89, "HSE06_relaxations": 54}, "host_crystal": {"lattice": "relaxed in r²SCAN", "primitive_cell_Å": ["5.1140 0.0000 -0.0063", "0.0000 5.1815 0.0000", "-0.8642 0.0000 5.2243"], "atoms_Å": ["Hf 0.8923 0.2168 1.5230", "Hf 3.3574 4.9648 3.6950", "Hf 3.7896 2.8075 1.0828", "Hf 0.4602 2.3740 4.1351", "O -0.1845 3.8465 2.7241", "O 4.4343 1.3350 2.4938", "O 4.0022 1.2557 5.1060", "O 0.2476 3.9258 0.1120", "O 1.6318 0.8613 3.4243", "O 2.6180 4.3202 1.7937", "O 2.1859 3.4521 4.4058", "O 2.0639 1.7294 0.8121"], "static_permittivity_in_r2SCAN_xx_yy_zz": [19.8, 18.3, 15.0], "supercells": {"small": {"atoms": 96, "nearest_image_Å": 10.6}, "main": {"atoms": 144, "nearest_image_Å": 12.4, "matrix": [[-1, 2, -1], [1, 2, 1], [2, -1, -1]], "k_point": [0.23, -0.23, -0.208]}, "large": {"atoms": 288, "nearest_image_Å": 15.9}}}, "notes_on_the_results": {"notes_with_values_in_HSE06_unless_they_name_another_method": ["N_O–Y_Hf(+5) has more of the host's atoms off their sites than at -2, so its further carriers may be held by the rearranged host as much as by the defect.", "N_O–Y_Hf(+5) fits a point charge poorly, so its correction may be off by 0.2 eV, by a rough estimate.", "N_O–Y_Hf(+2) has more of the host's atoms off their sites than at -2, so its further carriers may be held by the rearranged host as much as by the defect.", "N_O–Y_Hf(+1) has more of the host's atoms off their sites than at -2, so its further carriers may be held by the rearranged host as much as by the defect.", "N_O(+6) has more of the host's atoms off their sites than at -1, so its further carriers may be held by the rearranged host as much as by the defect.", "N_O(+6) has a charge correction of 3.3 eV, so its energy is less sure.", "N_O(+6) fits a point charge poorly, so its correction may be off by 0.2 eV, by a rough estimate.", "N_O(+5) fits a point charge poorly, so its correction may be off by 0.2 eV, by a rough estimate.", "N_O(+3) has more of the host's atoms off their sites than at -1, so its further carriers may be held by the rearranged host as much as by the defect.", "Y_Hf(+1) has a state in which atoms of the host have joined or left their sites to take the further holes, which isn't counted. It would lie under the less positive charges for a Fermi level below 0.79 eV. The state that is given lies 0.87 eV above it.", "Y_Hf(+2) has a state in which atoms of the host have joined or left their sites to take the further holes, which isn't counted. It would lie under the less positive charges for a Fermi level below 0.56 eV.", "In HSE06 the host traps a hole by itself, 0.10 eV from the band's edge, so a further one that a defect holds no more than 0.05 eV deeper isn't counted."]}, "run_times": ["search of many r²SCAN relaxations, four at a time, in the small cell, 15 runs (96 atoms): 1,251 to 6,012 s each on 16 vCPUs (AMD EPYC).", "r²SCAN relaxation, in the main cell, 98 runs: 72 to 372 s each on 8 vCPUs (AMD EPYC, Intel Xeon).", "HSE06 band edges, in the primitive cell (12 atoms): 17 s on 32 vCPUs (AMD EPYC).", "r²SCAN band edges, in the primitive cell, 2 runs (12 atoms): 8 to 42 s each on 32 vCPUs (AMD EPYC).", "HSE06 relaxation, in the main cell, 55 runs: 7 to 29 s each on one H100.", "r²SCAN relaxation, in the large cell: 94 s on 32 vCPUs (AMD EPYC).", "r²SCAN relaxation, in the large cell, 9 runs: 7 to 17 s each on one H100.", "PBE0 relaxation, in the main cell, 10 runs: 6 to 14 s each on one H100.", "PBE0 band edges, in the primitive cell (12 atoms): 15 s on 32 vCPUs (AMD EPYC)."]}